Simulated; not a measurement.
{"material": "amorphous Ga₀.₉Si₀.₁O₁.₅₅ on Si", "family": "amorphous insulators on silicon, germanium and other cubic channels", "design": {"channel": "Si", "host": "Ga", "guest": "Si", "share": 0.1, "nitrogen": 0}, "what": "one periodic stack of amorphous Ga₀.₉Si₀.₁O₁.₅₅ and Si(001), with two interfaces", "formula": "Ga48O98Si93", "method": "A stack is periodic, with two abrupt interfaces on Si(001), and has no native oxide, interlayer, hydrogen or fixed charge. The insulator has just enough extra anions to take the electrons of the faces' cut bonds. The insulator was melted and quenched between the faces by the learned potential PET-MAD, with every mass set to 25 u, under restraints that keep the channel whole, its back bonds free of anions, the anions apart and the film unpolarised. Then r²SCAN relaxed it for up to about eight steps at one k-point, with the channel's inner planes held, and lined up the two sides by the potentials at their atoms. The insulator's edges are medians over 6 cells of the glass alone, which PET-MAD quenched and r²SCAN relaxed. They are from PBE0 with 1/ε∞ of exact exchange, in one snapshot of PET-MAD's zero-point and 300 K vibrations. The channel's edges are HSE06's at r²SCAN's lattice, with the valence edge raised as spin–orbit coupling raises r²SCAN's. The code is our DFT code, but for the channel's lattice and spin–orbit shift and the glass's ε∞, which are VASP's.", "check_against_measurements": {"summary": "This method failed its check, against internal photoemission from one group on 12 channels and photoemission from seven groups on silicon. Between channels, a change in the insulator's conduction edge over the channel's valence edge was 0.68 eV off (root mean square), where 0.5 was allowed and predicting no change gives 0.70. A change of insulator was 0.69 eV off for electrons, against 0.64, and 0.87 for holes, against 0.92. Without silica, both were about twice as far off as predicting no change. Against internal photoemission, the conduction edges of insulators other than silica lay 0.5 eV too low on silicon, on average, and 0.5 eV too high on germanium. Barriers for holes were 0.7 eV too high on average, and Al₂O₃'s and HfO₂'s on silicon 0.9 to 2.3 eV too high. Nine of the alloy channels weren't compared, SiGe among them. The channel's gap, which the barrier for electrons subtracts, is unchecked, as are the density, the permittivity and the bonds.", "properties": {}}, "caveats": ["The potential feels no long-range field, and it sets where the ions near the interface end up, and so the interface's dipole. Melting eight pairs again in r²SCAN moved their mean barriers by up to 0.7 eV, and the standard errors leave that out.", "A stack has a gap if r²SCAN gives it over 0.3 eV at its one k-point. The others are averaged in, and the mean is unsound if they are the majority.", "By our own rule, a cell is partly crystallised if its cations' strongest Bragg peak is over half a perfect crystal's. Glassy ones have 0.15 to 0.4 of it, and some lie between.", "The hybrid's gaps of these glasses can miss those of real films by about 2 eV either way. Silica's is 9.9 eV against a measured 8.9 (Afanas'ev and Stesmans, 2000)."], "this_stack": {"electron_barrier_ev": null, "hole_barrier_ev": null, "r2scan_gap_at_one_k_point_ev": 0.03}, "mean_of_all_stacks": {"electron_barrier_ev": null, "hole_barrier_ev": null, "percent_with_a_gap": 0.0}, "partly_crystallised": false, "strongest_bragg_peak_of_the_cations": 0.222, "mean_atom_of_the_channel_faces": {"bonds_to_insulator_anions": 2.062, "bonds_to_insulator_cations": 0.0, "bonds_along_the_face": 0.0, "share_with_under_four_bonds": 0.0}, "largest_force_left_ev_angstrom": 0.39, "quench_ps": 14.7, "structure_from_learned_potential": {"lattice_angstrom": [[10.88, 0.0, 0.0], [0.0, 10.88, 0.0], [0.0, 0.0, 32.366]], "sites_fractional": [["Si", 0.028, 0.9985, 0.4197], ["Si", 0.2194, 0.218, 0.422], ["Si", 0.9745, 0.4955, 0.4195], ["Si", 0.2789, 0.7746, 0.425], ["Si", 0.491, 0.9788, 0.4217], ["Si", 0.782, 0.2748, 0.4248], ["Si", 0.5241, 0.5092, 0.4214], ["Si", 0.7236, 0.7203, 0.4194], ["Si", 0.1205, 0.3739, 0.3814], ["Si", 0.3754, 0.1221, 0.3806], ["Si", 0.1375, 0.8684, 0.3768], ["Si", 0.3757, 0.6207, 0.3823], ["Si", 0.6328, 0.3697, 0.3794], ["Si", 0.8799, 0.1206, 0.3824], ["Si", 0.6245, 0.8706, 0.3782], ["Si", 0.8672, 0.6234, 0.3749], ["Si", 0.9985, 0.2485, 0.3375], ["Si", 0.2542, 0.001, 0.3356], ["Si", 0.0008, 0.7497, 0.3365], ["Si", 0.2486, 0.4986, 0.3388], ["Si", 0.5, 0.2489, 0.3381], ["Si", 0.7517, 0.0007, 0.3382], ["Si", 0.497, 0.746, 0.3369], ["Si", 0.7459, 0.4961, 0.3345], ["Si", 0.125, 0.125, 0.2941], ["Si", 0.375, 0.375, 0.2941], ["Si", 0.125, 0.625, 0.2941], ["Si", 0.375, 0.875, 0.2941], ["Si", 0.625, 0.125, 0.2941], ["Si", 0.875, 0.375, 0.2941], ["Si", 0.625, 0.625, 0.2941], ["Si", 0.875, 0.875, 0.2941], ["Si", 0.0, 0.0, 0.2521], ["Si", 0.25, 0.25, 0.2521], ["Si", 0.0, 0.5, 0.2521], ["Si", 0.25, 0.75, 0.2521], ["Si", 0.5, 0.0, 0.2521], ["Si", 0.75, 0.25, 0.2521], ["Si", 0.5, 0.5, 0.2521], ["Si", 0.75, 0.75, 0.2521], ["Si", 0.125, 0.375, 0.2101], ["Si", 0.375, 0.125, 0.2101], ["Si", 0.125, 0.875, 0.2101], ["Si", 0.375, 0.625, 0.2101], ["Si", 0.625, 0.375, 0.2101], ["Si", 0.875, 0.125, 0.2101], ["Si", 0.625, 0.875, 0.2101], ["Si", 0.875, 0.625, 0.2101], ["Si", 0.0, 0.25, 0.1681], ["Si", 0.25, 0.0, 0.1681], ["Si", 0.0, 0.75, 0.1681], ["Si", 0.25, 0.5, 0.1681], ["Si", 0.5, 0.25, 0.1681], ["Si", 0.75, 0.0, 0.1681], ["Si", 0.5, 0.75, 0.1681], ["Si", 0.75, 0.5, 0.1681], ["Si", 0.125, 0.125, 0.1261], ["Si", 0.375, 0.375, 0.1261], ["Si", 0.125, 0.625, 0.1261], ["Si", 0.375, 0.875, 0.1261], ["Si", 0.625, 0.125, 0.1261], ["Si", 0.875, 0.375, 0.1261], ["Si", 0.625, 0.625, 0.1261], ["Si", 0.875, 0.875, 0.1261], ["Si", 0.9936, 0.0111, 0.083], ["Si", 0.2438, 0.2516, 0.0792], ["Si", 0.0038, 0.5008, 0.0834], ["Si", 0.2571, 0.7434, 0.0814], ["Si", 0.4907, 0.0022, 0.0821], ["Si", 0.7511, 0.2494, 0.0853], ["Si", 0.4951, 0.5029, 0.0845], ["Si", 0.7453, 0.7553, 0.0857], ["Si", 0.1168, 0.3822, 0.0346], ["Si", 0.3686, 0.1248, 0.0354], ["Si", 0.1235, 0.8781, 0.0467], ["Si", 0.3836, 0.6141, 0.0345], ["Si", 0.6207, 0.3729, 0.0474], ["Si", 0.866, 0.1379, 0.0367], ["Si", 0.6153, 0.8692, 0.0423], ["Si", 0.8759, 0.633, 0.0463], ["Si", 0.9441, 0.3083, 0.9933], ["Si", 0.22, 0.0006, 0.9978], ["Si", 0.9677, 0.7907, 0.0077], ["Si", 0.2391, 0.5101, 0.9887], ["Si", 0.5263, 0.2399, 0.9997], ["Si", 0.7213, 0.0096, 0.0018], ["Si", 0.5471, 0.7105, 0.9941], ["Si", 0.744, 0.5065, 0.0104], ["O", 0.7462, 0.5173, 0.807], ["O", 0.3736, 0.6015, 0.5347], ["O", 0.1204, 0.105, 0.9842], ["O", 0.9426, 0.1724, 0.6815], ["O", 0.3865, 0.3014, 0.88], ["O", 0.7408, 0.0253, 0.8305], ["O", 0.5639, 0.0677, 0.6864], ["O", 0.9005, 0.2521, 0.8566], ["O", 0.7982, 0.765, 0.9095], ["O", 0.3562, 0.8965, 0.717], ["Ga", 0.0488, 0.2976, 0.6873], ["Ga", 0.8847, 0.948, 0.8175], ["O", 0.7593, 0.6231, 0.6413], ["O", 0.1551, 0.7799, 0.8131], ["Ga", 0.1669, 0.9508, 0.8187], ["O", 0.4549, 0.3331, 0.695], ["O", 0.9282, 0.7494, 0.5276], ["O", 0.0497, 0.9573, 0.6903], ["Ga", 0.1417, 0.4707, 0.6259], ["Ga", 0.6428, 0.1212, 0.4996], ["Ga", 0.4308, 0.7473, 0.6587], ["O", 0.6829, 0.2571, 0.7952], ["O", 0.8513, 0.5197, 0.8804], ["O", 0.7644, 0.4652, 0.5824], ["O", 0.7016, 0.186, 0.5556], ["O", 0.5126, 0.3209, 0.958], ["O", 0.3818, 0.6625, 0.7049], ["O", 0.1773, 0.7917, 0.5606], ["Ga", 0.9156, 0.6857, 0.8775], ["O", 0.9802, 0.4235, 0.656], ["O", 0.7255, 0.276, 0.638], ["Ga", 0.5207, 0.2999, 0.7593], ["Ga", 0.2975, 0.7436, 0.5219], ["O", 0.8499, 0.0367, 0.6191], ["Si", 0.3859, 0.4923, 0.5675], ["Ga", 0.5418, 0.3005, 0.9036], ["O", 0.6522, 0.7297, 0.5534], ["O", 0.267, 0.4574, 0.9427], ["O", 0.395, 0.8724, 0.5445], ["Ga", 0.4127, 0.2081, 0.5669], ["O", 0.3738, 0.8734, 0.627], ["O", 0.7979, 0.8906, 0.6881], ["O", 0.5352, 0.4663, 0.5771], ["O", 0.9946, 0.24, 0.5902], ["O", 0.5091, 0.2404, 0.6117], ["O", 0.4914, 0.1987, 0.516], ["Ga", 0.9077, 0.0038, 0.7201], ["Ga", 0.3402, 0.9121, 0.9084], ["O", 0.5377, 0.9108, 0.7709], ["O", 0.6616, 0.375, 0.8697], ["Ga", 0.0272, 0.7248, 0.5741], ["O", 0.2404, 0.905, 0.9572], ["O", 0.845, 0.1266, 0.7532], ["Si", 0.7713, 0.2547, 0.7539], ["O", 0.1918, 0.0092, 0.7645], ["Si", 0.3688, 0.5324, 0.7976], ["O", 0.7615, 0.6137, 0.7326], ["O", 0.0774, 0.6584, 0.8911], ["O", 0.8385, 0.4162, 0.9835], ["O", 0.4811, 0.4435, 0.4634], ["Ga", 0.6532, 0.3256, 0.5862], ["Ga", 0.8669, 0.8967, 0.9385], ["O", 0.5799, 0.7938, 0.6901], ["O", 0.3457, 0.3603, 0.5451], ["O", 0.2818, 0.1077, 0.5736], ["Ga", 0.5882, 0.0235, 0.916], ["O", 0.6538, 0.6028, 0.9847], ["O", 0.7085, 0.9649, 0.9509], ["O", 0.5676, 0.8907, 0.8761], ["O", 0.5241, 0.7655, 0.9476], ["O", 0.0256, 0.0389, 0.8295], ["O", 0.5677, 0.0226, 0.4606], ["O", 0.6212, 0.9401, 0.6071], ["O", 0.9484, 0.0139, 0.9119], ["Ga", 0.3422, 0.1404, 0.8617], ["O", 0.0292, 0.5603, 0.5934], ["Ga", 0.6489, 0.5962, 0.592], ["Ga", 0.468, 0.0206, 0.7316], ["Ga", 0.296, 0.3475, 0.684], ["O", 0.6164, 0.123, 0.9913], ["O", 0.017, 0.592, 0.4553], ["Ga", 0.8792, 0.2055, 0.6294], ["O", 0.3864, 0.8762, 0.4347], ["O", 0.2898, 0.7515, 0.9007], ["O", 0.1633, 0.6374, 0.9835], ["Ga", 0.1397, 0.1664, 0.6002], ["Ga", 0.4022, 0.3243, 0.49], ["O", 0.9666, 0.5816, 0.7755], ["Ga", 0.8812, 0.5146, 0.621], ["O", 0.9917, 0.9073, 0.4575], ["Ga", 0.4557, 0.7676, 0.7466], ["O", 0.0003, 0.7864, 0.9571], ["O", 0.2667, 0.2724, 0.465], ["O", 0.8548, 0.3806, 0.7504], ["O", 0.8564, 0.893, 0.9988], ["Ga", 0.7368, 0.033, 0.5771], ["O", 0.7919, 0.7583, 0.4634], ["O", 0.6542, 0.2713, 0.722], ["O", 0.5138, 0.6833, 0.6144], ["O", 0.975, 0.2804, 0.9428], ["O", 0.171, 0.1591, 0.8938], ["Si", 0.8326, 0.5261, 0.7655], ["Ga", 0.2569, 0.4078, 0.8889], ["Ga", 0.6269, 0.7479, 0.9024], ["O", 0.1867, 0.2896, 0.6413], ["O", 0.7314, 0.2252, 0.4678], ["Ga", 0.2123, 0.6808, 0.8552], ["Ga", 0.2258, 0.6057, 0.722], ["Ga", 0.6496, 0.9386, 0.6635], ["O", 0.128, 0.7412, 0.7313], ["O", 0.0988, 0.3813, 0.8695], ["Ga", 0.9458, 0.3778, 0.8936], ["O", 0.4231, 0.0538, 0.9198], ["O", 0.4297, 0.6694, 0.7914], ["Ga", 0.2422, 0.1738, 0.7645], ["Ga", 0.0103, 0.7417, 0.7794], ["O", 0.6519, 0.1681, 0.8971], ["O", 0.2982, 0.5057, 0.6073], ["O", 0.1234, 0.9991, 0.6114], ["O", 0.2523, 0.5146, 0.7674], ["O", 0.1991, 0.4902, 0.6821], ["Ga", 0.7635, 0.8031, 0.5187], ["Ga", 0.0715, 0.2016, 0.8484], ["Si", 0.7121, 0.5076, 0.8554], ["O", 0.2233, 0.7442, 0.471], ["O", 0.9498, 0.7852, 0.6186], ["O", 0.4106, 0.1652, 0.7528], ["O", 0.4646, 0.4204, 0.7922], ["Ga", 0.1823, 0.899, 0.7203], ["O", 0.1218, 0.1086, 0.4347], ["O", 0.9341, 0.8931, 0.7645], ["O", 0.2908, 0.9706, 0.8555], ["Ga", 0.5767, 0.2375, 0.6675], ["O", 0.2212, 0.2078, 0.8184], ["Ga", 0.7343, 0.1995, 0.8472], ["Ga", 0.9762, 0.7462, 0.4716], ["Ga", 0.7439, 0.7149, 0.6892], ["O", 0.4889, 0.116, 0.8327], ["Ga", 0.266, 0.9272, 0.586], ["Ga", 0.157, 0.74, 0.9397], ["Ga", 0.5178, 0.8231, 0.58], ["Ga", 0.5722, 0.9755, 0.8244], ["O", 0.3043, 0.538, 0.8462], ["O", 0.6213, 0.6129, 0.8706], ["O", 0.9083, 0.7798, 0.8307], ["O", 0.1826, 0.2699, 0.7224], ["O", 0.6207, 0.6195, 0.4341], ["O", 0.8793, 0.3874, 0.4355], ["Ga", 0.0579, 0.1198, 0.9329], ["O", 0.7317, 0.9692, 0.5249], ["Ga", 0.9857, 0.9345, 0.636]]}, "structure_after_r2scan": {"lattice_angstrom": [[10.88, 0.0, 0.0], [0.0, 10.88, 0.0], [0.0, 0.0, 32.366]], "sites_fractional": [["Si", 0.0281, 0.0035, 0.4195], ["Si", 0.2199, 0.2223, 0.4216], ["Si", 0.9745, 0.4958, 0.4188], ["Si", 0.2757, 0.7788, 0.4263], ["Si", 0.4896, 0.9796, 0.4228], ["Si", 0.7806, 0.2779, 0.4244], ["Si", 0.5254, 0.5117, 0.4219], ["Si", 0.7252, 0.7217, 0.4191], ["Si", 0.1206, 0.3754, 0.3809], ["Si", 0.376, 0.1239, 0.3814], ["Si", 0.1363, 0.8707, 0.3772], ["Si", 0.3735, 0.6225, 0.384], ["Si", 0.6318, 0.3721, 0.3794], ["Si", 0.878, 0.1227, 0.3827], ["Si", 0.624, 0.8725, 0.3789], ["Si", 0.8676, 0.6249, 0.3746], ["Si", 0.9983, 0.2487, 0.3376], ["Si", 0.2554, 0.0018, 0.3361], ["Si", 0.0016, 0.7505, 0.3364], ["Si", 0.2493, 0.4998, 0.3389], ["Si", 0.5004, 0.2492, 0.3381], ["Si", 0.7512, 0.0011, 0.3382], ["Si", 0.4964, 0.7466, 0.3378], ["Si", 0.7462, 0.4967, 0.3346], ["Si", 0.125, 0.125, 0.2941], ["Si", 0.375, 0.375, 0.2941], ["Si", 0.125, 0.625, 0.2941], ["Si", 0.375, 0.875, 0.2941], ["Si", 0.625, 0.125, 0.2941], ["Si", 0.875, 0.375, 0.2941], ["Si", 0.625, 0.625, 0.2941], ["Si", 0.875, 0.875, 0.2941], ["Si", 0.0, 0.0, 0.2521], ["Si", 0.25, 0.25, 0.2521], ["Si", 0.0, 0.5, 0.2521], ["Si", 0.25, 0.75, 0.2521], ["Si", 0.5, 0.0, 0.2521], ["Si", 0.75, 0.25, 0.2521], ["Si", 0.5, 0.5, 0.2521], ["Si", 0.75, 0.75, 0.2521], ["Si", 0.125, 0.375, 0.2101], ["Si", 0.375, 0.125, 0.2101], ["Si", 0.125, 0.875, 0.2101], ["Si", 0.375, 0.625, 0.2101], ["Si", 0.625, 0.375, 0.2101], ["Si", 0.875, 0.125, 0.2101], ["Si", 0.625, 0.875, 0.2101], ["Si", 0.875, 0.625, 0.2101], ["Si", 0.0, 0.25, 0.1681], ["Si", 0.25, 0.0, 0.1681], ["Si", 0.0, 0.75, 0.1681], ["Si", 0.25, 0.5, 0.1681], ["Si", 0.5, 0.25, 0.1681], ["Si", 0.75, 0.0, 0.1681], ["Si", 0.5, 0.75, 0.1681], ["Si", 0.75, 0.5, 0.1681], ["Si", 0.125, 0.125, 0.1261], ["Si", 0.375, 0.375, 0.1261], ["Si", 0.125, 0.625, 0.1261], ["Si", 0.375, 0.875, 0.1261], ["Si", 0.625, 0.125, 0.1261], ["Si", 0.875, 0.375, 0.1261], ["Si", 0.625, 0.625, 0.1261], ["Si", 0.875, 0.875, 0.1261], ["Si", 0.9958, 0.0088, 0.0831], ["Si", 0.2459, 0.2507, 0.0796], ["Si", 0.007, 0.4991, 0.0836], ["Si", 0.2611, 0.74, 0.0818], ["Si", 0.4939, 0.9994, 0.0818], ["Si", 0.7532, 0.247, 0.0852], ["Si", 0.4989, 0.4996, 0.0843], ["Si", 0.7485, 0.7529, 0.0856], ["Si", 0.1223, 0.3818, 0.0344], ["Si", 0.3733, 0.1258, 0.0357], ["Si", 0.1286, 0.8751, 0.0475], ["Si", 0.3904, 0.6131, 0.0341], ["Si", 0.6244, 0.3699, 0.0467], ["Si", 0.8694, 0.1356, 0.0364], ["Si", 0.6194, 0.8662, 0.0416], ["Si", 0.8811, 0.6312, 0.0463], ["Si", 0.9505, 0.3064, 0.9948], ["Si", 0.2236, 0.0027, 0.0001], ["Si", 0.9755, 0.7879, 0.0079], ["Si", 0.2499, 0.5075, 0.9892], ["Si", 0.5311, 0.2367, 0.9986], ["Si", 0.7246, 0.0073, 0.0017], ["Si", 0.555, 0.7063, 0.9935], ["Si", 0.7511, 0.5027, 0.011], ["O", 0.7719, 0.506, 0.8055], ["O", 0.3794, 0.6116, 0.5317], ["O", 0.1204, 0.1034, 0.9866], ["O", 0.9562, 0.1807, 0.6831], ["O", 0.404, 0.2966, 0.8756], ["O", 0.7669, 0.0153, 0.8306], ["O", 0.5678, 0.0732, 0.6892], ["O", 0.9271, 0.24, 0.8602], ["O", 0.8123, 0.7587, 0.9097], ["O", 0.372, 0.9026, 0.7263], ["Ga", 0.0033, 0.3271, 0.7041], ["Ga", 0.9056, 0.9298, 0.8195], ["O", 0.751, 0.6241, 0.6417], ["O", 0.1687, 0.7755, 0.8099], ["Ga", 0.1849, 0.9475, 0.8096], ["O", 0.4464, 0.3403, 0.6926], ["O", 0.9352, 0.7495, 0.5254], ["O", 0.0461, 0.9488, 0.6866], ["Ga", 0.1432, 0.4752, 0.6255], ["Ga", 0.6372, 0.1282, 0.4997], ["Ga", 0.4252, 0.7538, 0.6595], ["O", 0.7297, 0.2595, 0.8015], ["O", 0.8726, 0.5105, 0.8791], ["O", 0.761, 0.4681, 0.5838], ["O", 0.7004, 0.1919, 0.5555], ["O", 0.5195, 0.3144, 0.9559], ["O", 0.3951, 0.6635, 0.7065], ["O", 0.1742, 0.7918, 0.5643], ["Ga", 0.9295, 0.6779, 0.8787], ["O", 0.9763, 0.4318, 0.6599], ["O", 0.7269, 0.2821, 0.641], ["Ga", 0.4931, 0.3196, 0.7497], ["Ga", 0.2922, 0.7511, 0.5248], ["O", 0.8405, 0.0462, 0.6225], ["Si", 0.3829, 0.5054, 0.5665], ["Ga", 0.5579, 0.2955, 0.9023], ["O", 0.6608, 0.731, 0.5527], ["O", 0.2852, 0.4539, 0.9434], ["O", 0.3877, 0.8764, 0.554], ["Ga", 0.4085, 0.2162, 0.569], ["O", 0.2964, 0.8643, 0.6483], ["O", 0.7991, 0.886, 0.6882], ["O", 0.5294, 0.4782, 0.5798], ["O", 0.9912, 0.2492, 0.5921], ["O", 0.5134, 0.247, 0.6123], ["O", 0.486, 0.2026, 0.5177], ["Ga", 0.9138, 0.9912, 0.7204], ["Ga", 0.3165, 0.9419, 0.9049], ["O", 0.5682, 0.9047, 0.7702], ["O", 0.6764, 0.377, 0.8718], ["Ga", 0.022, 0.7243, 0.5741], ["O", 0.2484, 0.9141, 0.9581], ["O", 0.83, 0.1154, 0.7462], ["Si", 0.771, 0.2473, 0.7551], ["O", 0.1811, 0.0111, 0.7553], ["Si", 0.3762, 0.5386, 0.7986], ["O", 0.7611, 0.6036, 0.7305], ["O", 0.0911, 0.6514, 0.8914], ["O", 0.8452, 0.4132, 0.9835], ["O", 0.4859, 0.4448, 0.4643], ["Ga", 0.6557, 0.3294, 0.5877], ["Ga", 0.8745, 0.8922, 0.9392], ["O", 0.5807, 0.7986, 0.6883], ["O", 0.3456, 0.3696, 0.5458], ["O", 0.2863, 0.1088, 0.5807], ["Ga", 0.5966, 0.016, 0.9154], ["O", 0.6609, 0.5975, 0.9848], ["O", 0.7151, 0.9595, 0.9508], ["O", 0.5926, 0.8869, 0.8747], ["O", 0.5361, 0.7564, 0.9461], ["O", 0.0435, 0.0265, 0.8276], ["O", 0.5625, 0.0226, 0.4631], ["O", 0.6131, 0.9523, 0.6082], ["O", 0.9496, 0.013, 0.9121], ["Ga", 0.3747, 0.1394, 0.8511], ["O", 0.0227, 0.5638, 0.596], ["Ga", 0.6445, 0.6018, 0.5933], ["Ga", 0.483, 0.0276, 0.7393], ["Ga", 0.2804, 0.3465, 0.6826], ["O", 0.6182, 0.1175, 0.9888], ["O", 0.021, 0.5932, 0.454], ["Ga", 0.8845, 0.2134, 0.6334], ["O", 0.3849, 0.8777, 0.437], ["O", 0.2875, 0.7739, 0.8983], ["O", 0.1733, 0.634, 0.9818], ["Ga", 0.1374, 0.1754, 0.6016], ["Ga", 0.4007, 0.3295, 0.4906], ["O", 0.9799, 0.5782, 0.7661], ["Ga", 0.8767, 0.5161, 0.6233], ["O", 0.9928, 0.9137, 0.458], ["Ga", 0.4677, 0.7706, 0.7481], ["O", 0.0124, 0.787, 0.9572], ["O", 0.2665, 0.2792, 0.4646], ["O", 0.8694, 0.3712, 0.7444], ["O", 0.864, 0.8894, 0.9987], ["Ga", 0.7352, 0.0413, 0.5781], ["O", 0.7963, 0.7627, 0.4623], ["O", 0.6469, 0.2798, 0.7274], ["O", 0.5074, 0.7063, 0.6131], ["O", 0.9861, 0.2777, 0.9443], ["O", 0.1824, 0.1273, 0.8966], ["Si", 0.8435, 0.5234, 0.7621], ["Ga", 0.2785, 0.4048, 0.8899], ["Ga", 0.6408, 0.7422, 0.9018], ["O", 0.2067, 0.3064, 0.6328], ["O", 0.726, 0.2291, 0.4672], ["Ga", 0.2206, 0.6844, 0.8552], ["Ga", 0.2378, 0.609, 0.7215], ["Ga", 0.6527, 0.9451, 0.6648], ["O", 0.1424, 0.7469, 0.7271], ["O", 0.1233, 0.3658, 0.8721], ["Ga", 0.9687, 0.3719, 0.8946], ["O", 0.4346, 0.0587, 0.9109], ["O", 0.4401, 0.6733, 0.7928], ["Ga", 0.2304, 0.1734, 0.7604], ["Ga", 0.0287, 0.7369, 0.775], ["O", 0.6612, 0.159, 0.8937], ["O", 0.2885, 0.5345, 0.6031], ["O", 0.106, 0.0072, 0.6075], ["O", 0.259, 0.5224, 0.7685], ["O", 0.2042, 0.4998, 0.6806], ["Ga", 0.7736, 0.8069, 0.5173], ["Ga", 0.0936, 0.1829, 0.8514], ["Si", 0.7332, 0.5017, 0.8542], ["O", 0.215, 0.7552, 0.4733], ["O", 0.9287, 0.7951, 0.6129], ["O", 0.3994, 0.1729, 0.7486], ["O", 0.4709, 0.4253, 0.791], ["Ga", 0.203, 0.8979, 0.7065], ["O", 0.1224, 0.113, 0.4344], ["O", 0.9389, 0.8828, 0.7643], ["O", 0.3088, 0.9743, 0.8465], ["Ga", 0.5769, 0.2389, 0.6682], ["O", 0.2317, 0.1996, 0.8161], ["Ga", 0.7676, 0.1833, 0.8496], ["Ga", 0.9902, 0.7501, 0.47], ["Ga", 0.7396, 0.7162, 0.6895], ["O", 0.5128, 0.1062, 0.8202], ["Ga", 0.2552, 0.9271, 0.5935], ["Ga", 0.1689, 0.7422, 0.9401], ["Ga", 0.5368, 0.8312, 0.5749], ["Ga", 0.6007, 0.9653, 0.8236], ["O", 0.3161, 0.5412, 0.8473], ["O", 0.6501, 0.6172, 0.8653], ["O", 0.9255, 0.7622, 0.8297], ["O", 0.1659, 0.2856, 0.723], ["O", 0.623, 0.6214, 0.4345], ["O", 0.8795, 0.3888, 0.4356], ["Ga", 0.0603, 0.1147, 0.9351], ["O", 0.7259, 0.9683, 0.5273], ["Ga", 0.9745, 0.9375, 0.6343]]}, "definitions": "The barrier for holes is the channel's valence edge less the insulator's, and that for electrons is the insulator's conduction edge less the channel's. By our own rule, the glass's valence edge passes over one filled level for every 20 anions, which in oxides usually puts it 0.2 to 0.7 eV under the highest, and with nitrogen can put it further. Its conduction edge passes over up to as many empty levels that are spread over fewer than ten atoms.", "notes_on_the_results": {"why_null": "Most of this design's stacks have no gap, so charge can cross their interfaces and pin the line-up. The mean barriers are left null, as are those of each stack with no gap."}, "run_times": ["r²SCAN and HSE06 on the channel's crystal in our DFT code (8 atoms): 26 s on 16 vCPUs (Intel Xeon).", "melt, quench and vibrations of the glass with PET-MAD, 6 runs (125 atoms): 2,671 to 3,158 s each on 4 vCPUs (AMD EPYC).", "r²SCAN relaxation of the glass in our DFT code, 6 runs (125 atoms): 157 to 601 s each on 16 vCPUs (AMD EPYC, Intel Xeon).", "levels of the glass in our DFT code, once with HSE06 and twice with dielectric-dependent PBE0, 6 runs (125 atoms): 372 to 672 s each on 16 vCPUs (AMD EPYC).", "melt and quench of the insulator on the channel with PET-MAD, 10 runs (239 atoms): 637 to 1,332 s each on 16 vCPUs (AMD EPYC, Intel Xeon).", "r²SCAN relaxation of the stack in our DFT code, 10 runs (239 atoms): 122 to 452 s each on 16 vCPUs (AMD EPYC, Intel Xeon)."]}